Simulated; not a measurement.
{"formula": "CoSb3", "space_group": "Im-3", "property": "the elastic constants, and the bulk, shear and Young's moduli", "method": {"name": "small strains, starting from the crystal as relaxed in r²SCAN+rVV10", "program": "our DFT code", "run_in": "r²SCAN+rVV10", "as_run": ["Our DFT code strained the relaxed crystal, in r²SCAN+rVV10."], "in_general": "The cell is strained slightly along each independent direction, its atoms are relaxed, and the elastic constants are read from the stresses, in the ground state's own method and magnetic order. The moduli are Hill's means for a dense polycrystal at 0 K. They say how a perfect crystal gives at first, and nothing of when it yields or breaks. Our DFT code, VASP or ABINIT gives the forces and stresses, and our own scripts fit the constants to them. Outside our DFT code they also relax the atoms, and they correct VASP's stress for its cutoff."}, "notes": ["Our DFT code strained the relaxed crystal, in r²SCAN+rVV10."], "structure": {"cell": {"a": 9.02}, "sites": [["Co", "8c", 0.25, 0.25, 0.25], ["Sb", "24g", 0, 0.1586, 0.3339]], "relaxed_in": "r²SCAN+rVV10", "starting_structure": "a measured one from the Crystallography Open Database"}, "values": {"bulk_modulus_in_GPa": 96, "shear_modulus_in_GPa": 67, "Young's_modulus_in_GPa": 164}, "notes_on_the_results": {"notes": ["Elastic constants in GPa (atoms relaxed under strains of about 1%): C₁₁ = 208, C₁₂ = 40.1, C₄₄ = 58.0.", "A polycrystal, by Hill's mean: bulk modulus 96.0 GPa, shear modulus 67.3 GPa, Young's modulus 164 GPa, Poisson's ratio 0.22."]}, "run_times": {"this_calculation": ["Our DFT code, r²SCAN+rVV10 relaxation in a fixed cell for the elastic constants, 2 runs (16 atoms, 9×9×9 k-mesh, 4 steps): 5.7 to 6.0 min each on 16 vCPUs (Intel Xeon)."]}}